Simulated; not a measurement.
{"formula": "La6MgCo2", "space_group": "Immm", "property": "Bader charges", "method": {"name": "r²SCAN, with Bader's analysis of the density", "program": "our DFT code", "known_error": "In our tests on over 100 crystals, our DFT code's and VASP's mean charges of an element differed by 0.01 e in the median, and by about 0.3 e at most, in perchlorates, where our DFT code's match a calculation with all the electrons."}, "notes": ["Sites are numbered by element in the order of the structure's list, and are given only where an element's atoms differ by 0.05 e or more.", "A Bader charge is not an oxidation state: in a salt it's usually smaller, and in an alloy it also counts how the atoms share the space.", "Our own script averages the atoms' charges, and gives any maximum of the density on a bond between two like atoms of a non-metal or metalloid to those atoms.", "Electrons between the atoms, as in an electride, count as an atom's unless the density has a maximum there.", "The remaining notes are on the crystal's structure and ground state.", "r²SCAN puts the magnetic metals Cr, Fe and Co too low in energy beside many of their compounds, so one that has been made can seem unstable, most of all where that element is among its competing phases."], "values": {"mean_charges_e": {"La": 0.6, "Mg": -0.32, "Co": -1.64}, "charges_of_unlike_sites_e": {"La1": 0.33, "La2": 0.69, "La3": 0.79, "Mg1": 0.14, "Mg2": -0.78, "Co1": -1.82, "Co2": -1.46}, "mean_basin_volumes_Å3": {"La": 31.2, "Mg": 28.2, "Co": 24.9}}, "structure": {"cell": {"a": 9.499, "b": 10.555, "c": 10.572}, "sites": [["La", "8l", 0, 0.2069, 0.2211], ["La", "8m", 0.3183, 0, 0.3282], ["La", "8n", 0.3014, 0.1723, 0], ["Mg", "2a", 0, 0, 0], ["Mg", "2c", 0.5, 0.5, 0], ["Co", "4g", 0, 0.2725, 0], ["Co", "4j", 0.5, 0, 0.1501]], "relaxed_in": "r²SCAN", "starting_structure": "a calculated one from the Alexandria database"}, "ground_state": {"method": "r²SCAN", "program": "our DFT code", "energy_above_hull_meV_per_atom": 31, "magnetic_order": "none"}, "run_times": {"this_property": ["Our DFT code, r²SCAN single point with Bader charges (18 atoms, 192 k-points): 42 s on 16 vCPUs (AMD EPYC)."]}}